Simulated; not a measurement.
{"formula": "Cu2S", "space_group": "R-3m", "property": "Bader charges", "method": {"name": "r²SCAN, with Bader's analysis of the density", "program": "our DFT code", "known_error": "In our tests on over 100 crystals, our DFT code's and VASP's mean charges of an element differed by 0.01 e in the median, and by about 0.3 e at most, in perchlorates, where our DFT code's match a calculation with all the electrons."}, "notes": ["Sites are numbered by element in the order of the structure's list, and are given only where an element's atoms differ by 0.05 e or more.", "A Bader charge is not an oxidation state: in a salt it's usually smaller, and in an alloy it also counts how the atoms share the space.", "Our own script averages the atoms' charges, and gives any maximum of the density on a bond between two like atoms of a non-metal or metalloid to those atoms.", "The remaining notes are on the crystal's structure and ground state.", "r²SCAN puts Cu's and Ag's filled d levels too high, so such a compound's gap is typically 0.6 to 1.1 eV too narrow, and can close."], "caution": "The crystal's structure or ground state is in some doubt; see the notes after the results.", "values": {"mean_charges_e": {"Cu": 0.36, "S": -0.72}, "charges_of_unlike_sites_e": {"Cu1": 0.21, "Cu2": 0.41}, "mean_basin_volumes_Å3": {"Cu": 16.7, "S": 26.8}}, "structure": {"cell": {"a": 7.014, "c": 8.463}, "sites": [["Cu", "3a", 0, 0, 0], ["Cu", "9d", 0.5, 0, 0.5], ["S", "6c", 0, 0, 0.2618]], "relaxed_in": "r²SCAN", "starting_structure": "a calculated one from the Alexandria database"}, "ground_state": {"method": "r²SCAN", "program": "our DFT code", "energy_above_hull_meV_per_atom": 76, "magnetic_order": "none"}, "notes_on_the_results": {"notes": ["The remaining notes are on the crystal's structure and ground state.", "The crystal's relaxation began in space group C2/m with 6 atoms in the primitive cell, and ended within 0.03 Å of the higher symmetry of space group R-3m.", "Another structure of this formula, one from the Materials Project in space group P2_1/c, lies 57 meV per atom below the crystal.", "Another structure of this formula, one from the Materials Project in space group P4_32_12, lies 52 meV per atom below the crystal."]}, "run_times": {"this_property": ["Our DFT code, r²SCAN single point with Bader charges (6 atoms, 320 k-points): 23 s on 4 vCPUs (Intel Xeon)."]}}